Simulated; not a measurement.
{"material": "amorphous SiO₂/largely crystalline HfO₂ with an oxide layer of 75% Ti and 25% Bi", "family": "dipole layers between amorphous silica and largely crystalline hafnia", "design": {"dopant": "Ti", "codopant": "Bi", "share": 25}, "added_cations_1e14_per_cm2": {"Bi": 1.81, "Ti": 5.44}, "method": "Learned potentials made this structure. NEP89 quenched the two films, and PET-MAD relaxed them, and then, with every mass set to 25 u, melted the middle of the stack at 5000 K, held it at 3200 K for 4.5 ps, cooled it to 1400 K in 9 ps and then to 100 K, and relaxed it. r²SCAN at 500 eV (PAW, Γ point, dipole correction) then relaxed it for up to 12 steps, towards 0.12 eV/Å. Atoms tagged 0 stayed where the potentials put them, and those tagged 2 moved as one body. The undoped stacks' and crystalline oxides' values were calculated beforehand in the DFT code, with the same PAW files. A threshold shift is the vacuum step of a blank, which is the same stack with a layer of HfO₂, less this stack's.", "check_against_measurements": "This method missed its check: for six elements, differences between mean shifts were 0.32 V off, where 0.25 was allowed and predicting no change gives 0.44. That supports a large change's direction, and not its size. The other quantities are unchecked. No measured shift was compared for Bi. Measured with Ti alone, in other stacks: about +0.25 V for 1 nm of its oxide (Maeng et al., Applied Physics Letters 96, 082905, 2010).", "limits": "There is no silicon channel, gate metal or fixed charge, and the layer was put at the interface by hand. The potentials have no explicit long-range electrostatics. PET-MAD's energies favour large dipoles more than r²SCAN's do, so it probably exaggerates differences between layers. The slab's free faces can set its gap. The melt's height is fixed by an assumed volume for each oxide, which the added thickness mostly repeats.", "note": "This is one small glass. Its step scatters from glass to glass by 0.6 to 1.2 V, depending on the layer, so only the mean of many is a prediction. A state's shares are as the DFT code divides it among the atoms, and another division would give other shares.", "zero_of_the_shifts": "The blank only adds HfO₂ to HfO₂, which should shift nothing, yet its vacuum step lies 0.26 ± 0.05 V from that of the stack with no layer, for an unknown cause. So the zero of these shifts is unsure by about that much, and those from the blank were mostly more negative than the measured ones.", "threshold_shift_of_all_cells_V": {"mean": -0.28, "standard_error": 0.057, "cells": 126, "mean_from_the_stack_with_no_layer": -0.018}, "r2SCAN": {"vacuum_step_hafnia_less_silica_eV": -1.657, "slab_gap_eV": 3.194, "highest_filled_state_shares": {"Si": 0.0, "O": 0.93, "Hf": 0.06, "Ti": 0.01, "Bi": 0.0}, "lowest_empty_state_shares": {"Si": 0.01, "O": 0.2, "Hf": 0.02, "Ti": 0.77, "Bi": 0.0}, "threshold_shift_V": 0.113, "largest_force_left_eV_per_angstrom": 0.091, "dopants": {"Bi": {"effective_coordination_number": 3.77, "oxygen_bond_angstrom": 2.189, "share_of_its_oxygens_on_Si": 0.44, "share_of_its_oxygens_on_Hf": 0.33}, "Ti": {"effective_coordination_number": 4.26, "oxygen_bond_angstrom": 1.86, "share_of_its_oxygens_on_Si": 0.3, "share_of_its_oxygens_on_Hf": 0.4}}, "Si_O_Si_bridges": 43, "oxygens_on_one_Si": 10, "O_O_bonds": 0}, "structure_from_the_learned_potentials": {"cell_angstrom": [10.5, 10.5, 29.0], "elements": "Si O Si Si Si O O O O Si O O Si O O O O O Si O O Si O O Si Si O Si O Si O O O O Si O O Si O Si O O O Si Si O Si Si Si O Si O O O Si O O O O O O O O Si O O O O O Si O O Hf O Hf O O O O O O Hf O O O Hf Hf O Hf O O Hf Hf Hf O O Hf O Hf O O Hf Hf Hf O Hf O O O Hf O O Hf Hf Hf O O O O O O Hf O O Hf O O O O O O O O O O Hf O O Hf Hf O O O O O Ti Ti Bi Ti O O Ti O O O O Ti O O O O Ti O O O Bi O", "tags": "00001001110001000001110011011001110110111000011011000011100110111100100022121212221221212222211121112112212222112212212112211122222111111211111111111111111111111111111", "positions_angstrom": [[8.664, 9.329, 6.184], [10.185, 8.838, 6.124], [7.684, 6.596, 6.038], [7.259, 2.282, 8.464], [6.586, 8.15, 15.317], [2.057, 10.131, 6.106], [5.978, 1.662, 7.67], [2.494, 5.634, 11.314], [6.318, 9.951, 12.204], [2.791, 2.363, 9.033], [9.453, 3.037, 5.191], [3.985, 9.291, 7.581], [4.941, 5.082, 6.211], [10.315, 0.272, 9.239], [10.035, 4.465, 7.44], [1.264, 8.725, 8.169], [8.048, 9.364, 7.705], [1.68, 3.224, 8.237], [7.469, 8.053, 8.504], [3.648, 0.02, 12.152], [3.637, 7.457, 9.725], [2.294, 0.531, 11.461], [6.226, 5.941, 5.694], [8.746, 0.332, 5.574], [5.235, 4.36, 9.132], [3.883, 6.37, 10.929], [8.416, 2.32, 7.348], [9.237, 0.91, 10.287], [4.133, 3.203, 9.209], [5.539, 1.998, 6.124], [4.389, 0.881, 5.854], [0.476, 4.885, 9.893], [10.288, 8.256, 10.23], [7.842, 1.37, 9.643], [3.386, 0.126, 6.895], [2.389, 1.846, 10.504], [1.0, 3.655, 12.281], [2.026, 5.938, 6.058], [8.886, 10.172, 11.273], [5.102, 0.097, 11.389], [6.73, 3.704, 9.067], [6.88, 1.986, 5.201], [7.811, 8.13, 5.436], [4.512, 8.522, 8.882], [0.859, 4.606, 8.354], [9.759, 2.087, 11.246], [0.216, 2.265, 12.576], [1.22, 8.806, 6.548], [0.973, 5.058, 11.443], [5.015, 5.329, 10.393], [9.922, 4.499, 5.811], [8.8, 5.603, 5.415], [1.813, 5.718, 7.659], [5.887, 7.891, 8.363], [8.921, 8.554, 11.044], [10.475, 6.019, 12.252], [5.339, 1.75, 11.562], [4.932, 5.23, 7.814], [3.539, 5.602, 5.592], [1.84, 9.778, 10.547], [8.35, 4.758, 13.628], [0.9, 5.006, 5.295], [4.909, 9.786, 9.964], [0.689, 9.39, 9.507], [7.758, 8.039, 10.066], [4.343, 2.795, 14.557], [4.967, 3.49, 5.9], [1.839, 7.519, 5.805], [1.234, 0.977, 12.595], [8.409, 1.913, 5.777], [7.998, 6.759, 7.652], [3.024, 1.074, 8.138], [6.251, 5.21, 22.283], [7.363, 3.46, 21.993], [4.862, 0.076, 19.703], [10.084, 10.458, 21.795], [5.024, 7.612, 15.465], [7.694, 1.711, 23.807], [5.934, 5.197, 20.096], [4.885, 1.707, 23.759], [10.083, 3.453, 21.791], [3.587, 10.457, 23.382], [8.054, 2.144, 16.404], [2.115, 10.456, 21.99], [7.364, 10.462, 21.994], [2.008, 8.637, 18.17], [0.999, 1.707, 22.272], [8.226, 3.681, 19.156], [1.001, 8.707, 22.275], [2.443, 8.708, 23.805], [2.442, 1.71, 23.798], [8.839, 3.457, 23.38], [1.001, 5.206, 22.273], [10.102, 3.277, 19.643], [6.131, 1.785, 20.165], [9.846, 6.916, 14.917], [6.252, 8.711, 22.281], [5.882, 6.889, 18.132], [7.224, 8.516, 18.503], [9.182, 5.794, 17.893], [4.835, 10.46, 21.799], [4.666, 6.86, 19.687], [9.891, 7.018, 19.603], [8.838, 10.46, 23.382], [7.696, 5.208, 23.809], [2.062, 5.09, 18.428], [10.137, 1.708, 23.752], [4.885, 5.209, 23.758], [2.113, 6.957, 21.991], [6.249, 1.71, 22.282], [5.962, 8.646, 20.179], [3.689, 1.604, 19.397], [3.588, 6.956, 23.383], [3.585, 3.457, 23.382], [10.415, 10.487, 19.603], [10.082, 6.956, 21.791], [4.885, 8.707, 23.755], [0.813, 6.937, 18.07], [2.442, 5.207, 23.804], [7.167, 4.793, 16.189], [1.063, 10.334, 18.007], [8.841, 6.958, 23.383], [7.695, 8.714, 23.809], [3.41, 5.095, 19.914], [4.619, 3.368, 19.572], [1.948, 5.484, 16.284], [4.834, 6.958, 21.798], [10.137, 5.206, 23.748], [4.834, 3.458, 21.8], [2.114, 3.459, 21.987], [10.137, 8.703, 23.751], [6.973, 2.262, 13.894], [0.878, 8.607, 20.102], [3.356, 6.77, 18.007], [9.1, 8.99, 19.03], [10.407, 5.781, 16.363], [0.554, 5.196, 20.079], [7.363, 6.961, 21.998], [7.316, 1.916, 18.248], [7.205, 5.247, 18.265], [2.386, 8.329, 16.171], [3.901, 5.486, 14.832], [3.452, 3.813, 17.591], [9.772, 4.027, 15.716], [9.133, 1.387, 18.965], [9.057, 6.39, 13.389], [7.966, 3.653, 15.103], [7.739, 0.152, 13.556], [3.272, 3.803, 15.692], [1.833, 2.926, 15.279], [9.865, 2.112, 13.943], [5.29, 6.199, 13.731], [6.972, 7.052, 14.132], [7.933, 6.848, 19.556], [0.812, 1.738, 20.221], [4.5, 7.0, 12.301], [5.432, 2.806, 13.113], [7.55, 8.057, 16.598], [6.54, 9.704, 14.94], [0.649, 3.663, 17.987], [5.968, 3.443, 18.094], [3.412, 6.909, 16.133], [3.635, 8.972, 19.262], [5.678, 4.613, 13.003], [8.708, 8.012, 12.507], [0.089, 2.087, 16.059], [6.394, 10.489, 18.282]]}, "structure_after_r2SCAN": {"cell_angstrom": [10.5, 10.5, 29.0], "elements": "Si O Si Si Si O O O O Si O O Si O O O O O Si O O Si O O Si Si O Si O Si O O O O Si O O Si O Si O O O Si Si O Si Si Si O Si O O O Si O O O O O O O O Si O O O O O Si O O Hf O Hf O O O O O O Hf O O O Hf Hf O Hf O O Hf Hf Hf O O Hf O Hf O O Hf Hf Hf O Hf O O O Hf O O Hf Hf Hf O O O O O O Hf O O Hf O O O O O O O O O O Hf O O Hf Hf O O O O O Ti Ti Bi Ti O O Ti O O O O Ti O O O O Ti O O O Bi O", "tags": "00001001110001000001110011011001110110111000011011000011100110111100100022121212221221212222211121112112212222112212212112211122222111111211111111111111111111111111111", "positions_angstrom": [[8.664, 9.329, 6.184], [10.185, 8.838, 6.124], [7.684, 6.596, 6.038], [7.259, 2.282, 8.464], [6.674, 7.766, 15.256], [2.057, 10.131, 6.106], [5.978, 1.662, 7.67], [2.508, 5.557, 11.271], [6.3, 9.817, 12.248], [2.805, 2.372, 9.021], [9.453, 3.037, 5.191], [3.985, 9.291, 7.581], [4.941, 5.082, 6.211], [10.298, 0.221, 9.243], [10.035, 4.465, 7.44], [1.264, 8.725, 8.169], [8.048, 9.364, 7.705], [1.68, 3.224, 8.237], [7.469, 8.053, 8.504], [3.696, 0.034, 12.132], [3.642, 7.452, 9.741], [2.345, 0.529, 11.421], [6.226, 5.941, 5.694], [8.746, 0.332, 5.574], [5.252, 4.353, 9.116], [3.884, 6.328, 10.909], [8.416, 2.32, 7.348], [9.216, 0.871, 10.275], [4.155, 3.196, 9.189], [5.539, 1.998, 6.124], [4.389, 0.881, 5.854], [0.456, 4.846, 9.889], [10.358, 8.254, 10.304], [7.831, 1.335, 9.622], [3.386, 0.126, 6.895], [2.426, 1.87, 10.505], [0.988, 3.614, 12.294], [2.026, 5.938, 6.058], [8.867, 10.142, 11.285], [5.152, 0.007, 11.373], [6.749, 3.706, 9.062], [6.88, 1.986, 5.201], [7.811, 8.13, 5.436], [4.512, 8.522, 8.882], [0.859, 4.606, 8.354], [9.774, 2.069, 11.181], [0.22, 2.195, 12.515], [1.22, 8.806, 6.548], [0.984, 5.0, 11.421], [5.037, 5.327, 10.367], [9.922, 4.499, 5.811], [8.8, 5.603, 5.415], [1.813, 5.718, 7.659], [5.887, 7.891, 8.363], [8.963, 8.514, 11.073], [10.49, 5.992, 12.192], [5.484, 1.63, 11.392], [4.932, 5.23, 7.814], [3.539, 5.602, 5.592], [1.925, 9.793, 10.475], [8.572, 4.512, 13.588], [0.9, 5.006, 5.295], [4.941, 9.74, 9.951], [0.715, 9.378, 9.518], [7.818, 8.012, 10.059], [4.548, 2.438, 14.352], [4.967, 3.49, 5.9], [1.839, 7.519, 5.805], [1.238, 0.915, 12.525], [8.409, 1.913, 5.777], [7.998, 6.759, 7.652], [3.024, 1.074, 8.138], [6.456, 4.521, 22.166], [7.568, 2.771, 21.876], [5.095, -0.574, 19.58], [10.29, 9.769, 21.678], [5.156, 7.147, 15.435], [7.899, 1.022, 23.69], [6.148, 4.519, 19.973], [5.09, 1.018, 23.642], [10.288, 2.764, 21.674], [3.792, 9.768, 23.265], [8.297, 1.588, 16.247], [2.32, 9.768, 21.873], [7.57, 9.773, 21.877], [2.214, 7.999, 18.115], [1.205, 1.018, 22.155], [8.465, 3.022, 18.993], [1.206, 8.018, 22.158], [2.648, 8.019, 23.688], [2.647, 1.021, 23.681], [9.044, 2.768, 23.263], [1.206, 4.517, 22.156], [10.318, 2.586, 19.534], [6.352, 1.126, 20.046], [9.966, 6.633, 14.877], [6.457, 8.022, 22.164], [6.113, 6.232, 18.017], [7.443, 7.862, 18.42], [9.379, 5.23, 17.743], [5.04, 9.771, 21.682], [4.885, 6.187, 19.559], [10.09, 6.34, 19.501], [9.044, 9.771, 23.265], [7.901, 4.519, 23.692], [2.252, 4.416, 18.281], [10.342, 1.019, 23.635], [5.091, 4.52, 23.641], [2.319, 6.268, 21.874], [6.454, 1.022, 22.166], [6.178, 7.975, 20.068], [3.921, 0.948, 19.249], [3.793, 6.267, 23.266], [3.79, 2.768, 23.265], [10.6, 9.822, 19.485], [10.287, 6.267, 21.674], [5.09, 8.018, 23.638], [1.026, 6.292, 17.972], [2.647, 4.518, 23.687], [7.386, 4.239, 16.072], [1.265, 9.676, 17.92], [9.046, 6.269, 23.266], [7.9, 8.025, 23.692], [3.614, 4.414, 19.764], [4.848, 2.702, 19.449], [2.105, 4.884, 16.15], [5.039, 6.269, 21.682], [10.342, 4.516, 23.631], [5.039, 2.769, 21.683], [2.319, 2.77, 21.87], [10.342, 8.014, 23.634], [7.159, 2.004, 13.747], [1.098, 7.936, 19.997], [3.554, 6.138, 17.9], [9.321, 8.295, 18.932], [10.6, 5.388, 16.215], [0.761, 4.506, 19.95], [7.568, 6.272, 21.882], [7.542, 1.27, 18.064], [7.429, 4.586, 18.141], [2.482, 7.71, 16.089], [4.024, 5.054, 14.653], [3.658, 3.209, 17.389], [10.029, 3.588, 15.694], [9.339, 0.718, 18.822], [9.095, 6.235, 13.368], [8.262, 3.232, 14.91], [7.8, -0.181, 13.594], [3.404, 3.3, 15.516], [2.02, 2.364, 15.079], [9.858, 1.937, 13.863], [5.364, 5.91, 13.605], [7.071, 6.729, 14.016], [8.144, 6.163, 19.481], [1.012, 1.044, 20.116], [4.499, 6.865, 12.327], [5.647, 2.606, 12.952], [7.694, 7.602, 16.478], [6.552, 9.318, 14.927], [0.896, 2.914, 17.89], [6.188, 2.784, 17.963], [3.567, 6.344, 16.027], [3.866, 8.32, 19.166], [5.865, 4.412, 12.797], [8.749, 7.976, 12.551], [0.265, 1.596, 15.951], [6.632, 9.833, 18.183]]}, "run_times": ["melt and quench of 2 cells with the learned potential PET-MAD, 64 runs (167 atoms): 2,158 to 6,281 s each on 4 vCPUs (AMD EPYC, Intel Xeon).", "r²SCAN relaxation, 128 runs (167 atoms): 103 to 1,185 s each on 16 vCPUs (AMD EPYC, Intel Xeon).", "HSE06 single point, 4 runs (167 atoms): 488 to 725 s each on 16 vCPUs (AMD EPYC, Intel Xeon)."]}